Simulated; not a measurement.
{"formula": "LaRhZn", "space_group": "Pnma", "property": "plasma frequency and Fermi velocity", "method": {"name": "r²SCAN", "program": "The DFT code and BoltzTraP2 26.3.1", "known_error": "In our tests on 28 metals, its plasma frequencies missed the measured ones by 13% in the median and were mostly too high, most of all in the magnets Fe and FeSn, at 1.7 and 2.6 times the measured."}, "notes": ["BoltzTraP2 interpolated the bands from 385 irreducible k-points. The sums over the Fermi surface are at 300 K, without spin–orbit coupling. The plasma frequency is Drude's, unscreened. All electrons are taken to have one mean free path λ, which isn't calculated. Correlations that make electrons heavier are left out.", "The remaining notes are on the crystal's structure and ground state.", "A crystal with this formula and space group has been made, but this one began from another, predicted structure, and needn't have the same arrangement of atoms."], "caution": "The crystal's structure or ground state is in some doubt; see the notes after the results.", "values": {"plasma_frequency_eV": 3.66, "rms_fermi_velocity_1e5_m_per_s": 4.72, "resistivity_times_mean_free_path_1e-16_ohm_m2": 18.4, "lowest_plasma_frequency_eV": 3.05, "highest_plasma_frequency_eV": 4.2, "resistivity_times_mean_free_path_along_best_axis_1e-16_ohm_m2": 13.5, "resistivity_times_mean_free_path_along_worst_axis_1e-16_ohm_m2": 27.4}, "structure": {"cell": {"a": 7.155, "b": 4.13, "c": 8.33}, "sites": [["La", "4c", 0.0399, 0.25, 0.1873], ["Rh", "4c", 0.2591, 0.25, 0.8784], ["Zn", "4c", 0.1314, 0.25, 0.5596]], "relaxed_in": "r²SCAN", "starting_structure": "a calculated one from the Alexandria database"}, "ground_state": {"method": "r²SCAN", "program": "dft", "energy_above_hull_meV_per_atom": 7, "magnetic_order": "none"}, "notes_on_the_results": {"notes": ["The plasma frequency is 4.20 eV along b, 3.65 along a and 3.05 along c, with a root mean square of 3.66. On their own k-mesh, these sums have 0.47 states per eV and atom at the Fermi level.", "The resistivity times λ is 13.5 × 10⁻¹⁶ Ω m² along b, 18.9 along a and 27.4 along c, with a harmonic mean of 18.4.", "The remaining notes are on the crystal's structure and ground state.", "The crystal lies 7 meV per atom above another structure of this formula, one from the Materials Project in space group Pnma too but with its atoms arranged differently."]}, "run_times": {"this_property": ["r²SCAN single point with band energies, 5 runs (12 atoms, 200 k-points): from 10 s (bands at 69 k-points) to 31 s (bands at 320 k-points) on 16 vCPUs, summing to 92 s.", "BoltzTraP2, band interpolation and Boltzmann transport, 3 runs (12 atoms, 6 bands): from 3 s (69 irreducible k-points) to 4 s (385 irreducible k-points) on 4 vCPUs, summing to 10 s.", "Together these used 25 vCPU-minutes."]}}